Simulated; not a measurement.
{"formula": "Ca2Sc3Sb4", "space_group": "P2_1/c", "property": "electric field gradients and quadrupole couplings", "method": {"name": "r²SCAN+rVV10", "program": "dft", "known_error": "In our tests on 74 crystals, none a known magnet or with a U, 83 quadrupole couplings lay typically 10% from the measured ones, but small ones can be far off, and in four salts with nearly degenerate d orbitals Fe's Mössbauer splittings were mostly 1.6 to 3 times too large."}, "notes": ["The gradients are for atoms at rest. Vzz is the tensor's principal value of largest size. A coupling is the size of eQVzz/h, for the isotope's tabulated quadrupole moment Q (Stone, IAEA, INDC(NDS)-0833, 2021). A site's number counts its element's sites in the structure's order.", "Spin–orbit coupling is left out, which can move the gradients at and beside Sb. In our tests it moved some heavy elements' by next to nothing, and Bi's in Bi₂Se₃ by over half.", "The gradients are those of the magnetic state, whose order, uneven filling of the orbitals or slight distortion can give a site a gradient or an asymmetry that the structure's symmetry forbids. Where it makes a site's atoms differ, the largest is given. An NQR line leaves out the hyperfine field of that order, which would split it."], "caution": "Some of these results are doubtful; see the notes after them.", "structure": {"cell": {"a": 8.03, "b": 7.952, "c": 7.919, "beta": 113.73}, "sites": [["Ca", "4e", 0.3111, 0.177, 0.4545], ["Sc", "2a", 0, 0, 0], ["Sc", "4e", 0.2502, 0.6468, 0.2565], ["Sb", "4e", 0.0009, 0.6513, 0.853], ["Sb", "4e", 0.4043, 0.547, 0.6675]], "relaxed_in": "r²SCAN+rVV10", "starting_structure": "a guess, made by putting other elements into another crystal's structure, and relaxing or resizing it with learned potentials"}, "values": {"sites": {"Ca": {"Vzz_1e21_V_per_m2": -1.84, "asymmetry": 0.82, "isotope": "43Ca", "quadrupole_coupling_size_MHz": 1.81, "highest_NQR_line_MHz": 0.36}, "Sc1": {"Vzz_1e21_V_per_m2": -1.06, "asymmetry": 0.68, "isotope": "45Sc", "quadrupole_coupling_size_MHz": 5.66, "highest_NQR_line_MHz": 1.15}, "Sc2": {"Vzz_1e21_V_per_m2": 1.6, "asymmetry": 0.12, "isotope": "45Sc", "quadrupole_coupling_size_MHz": 8.51, "highest_NQR_line_MHz": 1.82}, "Sb1": {"Vzz_1e21_V_per_m2": -5.52, "asymmetry": 0.59, "Vzz_axis": "at 55° to its shortest bond (to Sc)", "isotope": "121Sb", "quadrupole_coupling_size_MHz": 72.5, "highest_NQR_line_MHz": 20.5}, "Sb2": {"Vzz_1e21_V_per_m2": -4.49, "asymmetry": 0.91, "Vzz_axis": "at 24° to its shortest bond (to Sc)", "isotope": "121Sb", "quadrupole_coupling_size_MHz": 59.0, "highest_NQR_line_MHz": 15.8}}}, "ground_state": {"method": "r²SCAN+rVV10", "program": "dft", "energy_above_hull_meV_per_atom": 3, "magnetic_order": "ferromagnetic"}, "notes_on_the_results": {"notes": ["By Löwdin's projections, Sb1's p orbital along the axis of Vzz holds 1.39 electrons, and the two across it 1.33 each on average; Sb2's p orbital along the axis of Vzz holds 1.38 electrons, and the two across it 1.38 each on average. These counts move charge from anions to cations, so they compare only between sites with like neighbours, and to about 0.03 electron. In our tests an imbalance of under 0.2 electron followed the gradient poorly.", "At Ca, Sc1 and Sc2, a coarser mesh of k-points may change the gradient by up to a quarter, or by 0.04 × 10²¹ V/m² where it is small.", "Where the asymmetry is near 1, Vzz's sign and axis say little.", "The remaining notes are on the crystal's structure and ground state.", "DFT often gives a metal weak moments that the real one lacks, so this one's may not be real."]}, "run_times": {"this_property": ["r²SCAN+rVV10 single point with electric field gradients, 2 runs (18 atoms, spin-polarised): 97 s (192 k-points) and 2.4 min (432 k-points) on 16 vCPUs (AMD EPYC).", "r²SCAN+rVV10 single point (18 atoms, 192 k-points, spin-polarised): 1.9 min on 16 vCPUs (AMD EPYC).", "Together these used 94 vCPU-minutes."]}}